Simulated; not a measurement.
{"formula": "BaAmO3", "space_group": "Imma", "property": "magnetic ground state among collinear orders", "method": {"name": "r²SCAN", "program": "dft", "known_error": "On compounds of Ce, Yb and the actinides in our tests, it told rightly whether a magnet has a net moment or is an antiferromagnet in 29 of 41, and gave moments to 30 of 43 that have no magnetic order."}, "notes": ["The moments are spins alone, and a site's is that within a sphere whose radius is about 0.4 of its atom's shortest bond.", "A label such as O1 counts that element's sites, in the structure's order.", "The values with spin–orbit coupling rest on a further run, with no atom moved and the spins started along c. All the others leave it out.", "Nearly all the compounds of Am from which the hull is built are copies of like elements' compounds, so a missing competing phase is likelier than usual.", "A partly filled 5f shell has several states in r²SCAN, and a calculation can end in one that is up to 0.1 eV per atom above the lowest, with another gap and another ranking of the magnetic orders. In our tests against measurement, r²SCAN bound trivalent americium too weakly, by about 0.8 eV for each Am atom, and tetravalent by 0.4. So it can make americium divalent where it really isn't.", "The moments on americium are the spins alone, without the orbital moment, which opposes the spin and is usually as large or larger. The real moments on americium, and their order, may be quite different, or they may vanish.", "r²SCAN puts the filled 5f levels of americium too high and the empty ones too low, so the real gap may be much wider than r²SCAN's, as it was by 1.5 to 2 eV in our tests of three dioxides."], "caution": "Some of these results are doubtful; see the notes after them.", "values": {"magnetic_order": "ferromagnetic", "kind_of_order_is_decided_in_this_method": true, "net_moment_μB_per_formula_unit": 5.0, "magnetisation_T": 0.7, "site_moments_μB": {"Am": 4.6, "O1": -0.09, "O2": -0.08}, "with_spin_orbit": {"sizes_of_spin_moments_μB": {"Am": 4.4}, "net_spin_moment_μB_per_formula_unit": 4.84}, "without_it_on_the_same_k_points": {"sizes_of_spin_moments_μB": {"Am": 4.6}, "net_spin_moment_μB_per_formula_unit": 5.0}, "list_of_orders_from_another_structure_or_filling": [{"order": "parallel spins", "energy_meV_per_magnetic_atom": 0}, {"order": "spins opposed in none of the Am–Am pairs at 4.36 Å and 1/4 at 4.37 Å", "energy_meV_per_magnetic_atom": 15.8}, {"order": "spins opposed in none of the Am–Am pairs at 4.36 Å and half at 4.37 Å", "energy_meV_per_magnetic_atom": 16.4}, {"order": "spins opposed in all of the Am–Am pairs at 4.36 Å and none at 4.37 Å", "energy_meV_per_magnetic_atom": 23}, {"order": "spins opposed in all of the Am–Am pairs at 4.36 Å and all at 4.37 Å", "energy_meV_per_magnetic_atom": 155}]}, "structure": {"cell": {"a": 6.183, "b": 8.633, "c": 6.253}, "sites": [["Ba", "4e", 0, 0.25, 0.4935], ["Am", "4a", 0, 0, 0], ["O", "4e", 0, 0.25, 0.9246], ["O", "8g", 0.25, 0.0413, 0.25]], "relaxed_in": "r²SCAN", "starting_structure": "a guess, made by putting other elements into another crystal's structure, with its cell estimated from like compounds, by learned potentials and a fit to DFT's volumes"}, "ground_state": {"method": "r²SCAN", "program": "dft", "energy_above_hull_meV_per_atom": 0}, "notes_on_the_results": {"notes": ["By their coarse meshes of k-points, the list's energies can be several meV off.", "The runs in the list of orders had another structure, spin state or filling of the orbitals than the ground state, so their energies don't measure the coupling of its spins.", "The pairs that O bridges at over 140° are Am–O–Am at 4.32 Å (155°) and 4.40 Å (162°).", "This is the lowest state found from eight collinear starts. The list's distances and energies, per Am, are from rougher runs with fewer k-points, on the structure to which parallel spins first relaxed. With the two compared states relaxed and with the full k-points, the best other state of short period (spins opposed in none of the pairs at 4.36 Å and half at 4.37 Å) lies 57 meV per Am higher. An order that turns over less often, as with two layers up and two down, or unevenly, as with one spin in four, lies closer to parallel spins, at +15.8 meV per Am in the rougher runs, but isn't counted as the best other state. At least one more order whose period is longer than the shortest in its direction lies closer too, and isn't counted either. The list leaves out further states, from +46 up.", "Parallel spins gain 54 meV per Am by a distortion that changes the crystal's symmetry, to which an opposed order led. Much of that gain may come from another filling of the f orbitals, and not from the atoms' moves.", "A distortion to a lower symmetry strains the crystal by up to 0.5% and shifts atoms by up to 0.08 Å, which is averaged out in the structure that is given. Before that averaging, Am has 6 O (2 at 2.17, 2 at 2.21 and 2 at 2.28 Å).", "Another order, which lay 16.4 meV per Am above parallel spins in the rougher runs, has no final run on this state's structure. So their lead may be smaller."]}}